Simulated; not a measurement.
{"material": "amorphous Ge₃₇In₁₃Se₅₀", "family": "selector and phase-change alloys", "design": {"base": "Se", "second": "Ge", "second_percent": 37, "third": "In", "third_percent": 13, "fourth": null, "fourth_percent": 0}, "nominal_atomic_percent": {"Ge": 37.0, "In": 13.0, "Se": 50.0}, "method": "A learned potential (a NEP) cooled 6 melts of about 100 atoms (starting temperature 1200 K) at 0.7 K/ps, under 0.3 GPa, and another, PET-MAD, annealed them. r²SCAN+rVV10 then relaxed each glass's atoms and volume at 0 K. The melts were cooled under a load, which was chosen to bring six trial glasses near their measured densities. So fast a quench leaves more disorder than a real glass has, and the composition may really crystallise or unmix. The cells were relaxed in r²SCAN+rVV10 at one k-point, without spin, first by VASP and then more tightly by our DFT code, which moved a cell's atoms by up to 0.81 Å. The density, the neighbours, the spectrum and HSE06's levels are our DFT code's, of the cells as it left them. The moduli, the formation energy and any dielectric constant are VASP's, of the cells as VASP had left them. A cell counts as relaxed if no force is over 0.15 eV/Å. A learned potential proposes how the ions follow a strain or a field, and directions in which it slides are pinned. That can leave one cell's modulus a fifth too high. The moduli are Voigt's averages, an upper bound. Neighbours are counted within 0.4 Å of the sum of their covalent radii but not across four-membered rings, and their means are over the atoms. The mean bond length averages each kind of bond's median. The formation energy is from the elements' crystals and molecules, whose runs had their own cutoff and k-meshes, with no correction. The electrons' responses are plain r²SCAN's. The spectrum is our DFT code's, of independent electrons on a 2×2×2 mesh, with the empty bands raised by HSE06's shift. Tauc's line is fitted where α is 100,000 to 400,000 per cm. The index is at 1550 nm, from that spectrum alone. The index leaves out the defects' absorption, below the Tauc gap or under 0.25 eV in r²SCAN. A nearly gapless cell's index can be a fifth from the others'. In plain r²SCAN the mean gap of the cells is 0.62 eV at Γ, but 0.38 eV on the spectrum's mesh, so a gap at Γ can overstate a cell's band gap.", "check_against_measurements": {"summary": "Against measurements on chalcogenide films and glasses, this method's mean error, and its root-mean-square error in a change, were: density 3% low and 4% (32 cases, and 1 with no value); Young's modulus 14% low and 20% (32 cases); index 7% high and 11% (18 cases); dielectric constant κ 4% high and 24% (8 cases, and 2 with no value); Tauc gap 22% low and 29% (27 cases). Over amorphous materials of all sorts, they were 1% high and 2% for 50 bond lengths, and 1% high and 13% for 53 coordination numbers. Between like materials the Tauc gap did no better than predicting no change. There were too few cases to judge dielectric constant κ. No formation energy or thermal conductivity was compared. The check didn't have our DFT code's relaxation, spectra and levels, so the errors with those are untested.", "properties": {"density": {"bar": "met", "least_change_taken_as_resolved": "10%"}, "Young's modulus": {"bar": "missed, with an error in a change of 20%, against a bar of 13% and 44% for predicting no change", "least_change_taken_as_resolved": "22%"}, "refractive index": {"bar": "missed, with an error in a change of 11%, against a bar of 3.5% and 22% for predicting no change", "least_change_taken_as_resolved": "13%"}, "mean bond length": {"bar": "missed, with an error in a change of 2.7% among films, against a bar of 2% and 22% for predicting no change", "least_change_taken_as_resolved": "4%"}, "mean coordination number": {"bar": "missed, with an error in a change of 13% (15% among films), against a bar of 10% and 69% for predicting no change", "least_change_taken_as_resolved": "17%"}}, "failed": {"Tauc gap, between like materials": "an error in a change of 29%, against a bar of 9% and 24% for predicting no change"}}, "density_g_per_cm3": {"mean": 5.127, "standard_error": 0.046, "cells": 6}, "youngs_modulus_gpa": null, "refractive_index": null, "tauc_gap_ev": {"mean": 0.633, "standard_error": 0.034, "cells": 6}, "mean_coordination": {"mean": 3.257, "standard_error": 0.057, "cells": 6}, "mean_bond_length_angstrom": {"mean": 2.573, "standard_error": 0.007, "cells": 6}, "formation_energy_ev_per_atom": {"mean": -0.232, "standard_error": 0.004, "cells": 6}, "reuss_lower_bound_on_youngs_modulus_gpa": null, "neighbours": {"Ge": {"Ge": {"number": 1.279, "median_distance_angstrom": 2.555}, "In": {"number": 0.095, "median_distance_angstrom": 2.721}, "Se": {"number": 2.27, "median_distance_angstrom": 2.48}}, "In": {"Ge": {"number": 0.269, "median_distance_angstrom": 2.721}, "In": {"number": 0.026, "median_distance_angstrom": 3.064}, "Se": {"number": 3.962, "median_distance_angstrom": 2.723}}, "Se": {"Ge": {"number": 1.68, "median_distance_angstrom": 2.48}, "In": {"number": 1.03, "median_distance_angstrom": 2.723}}}, "spectrum": {"note": "Near and below the gap it includes the defect states that so fast a quench leaves. There one cell's transition can dominate, and so coarse a mesh can exaggerate it. Points that those lowest transitions dominate are left out.", "photon_energy_ev": [0.1, 1.1, 1.6, 2.1, 2.6, 3.1, 3.6], "epsilon_2": [0.0, 4.539, 6.107, 7.088, 8.69, 10.133, 11.299]}, "each_cells_hse06_gap_between_levels_at_gamma_ev": [0.748, 0.694, 0.641, 0.899, 1.03, 1.133], "hse06_shift_of_the_spectrum_ev": 0.304, "each_cells_refractive_index": [4.329, 3.755, null, 3.61, 3.798, 3.465], "notes_on_the_results": {"why_null": "Values of refractive_index and each_cells_refractive_index that aren't known to be sound are left out. Values of youngs_modulus_gpa and reuss_lower_bound_on_youngs_modulus_gpa that aren't known to be sound are left out.", "remarks": ["Cell 1 gave no response to a field. As VASP had left it, its ε∞ was very uneven or far too large, as a level in the gap can make it, and is left out.", "Cell 2 gave no response to a field. As VASP had left it, its ε∞ was very uneven or far too large, as a level in the gap can make it, and is left out.", "Cell 3 gave no response to a field. As VASP had left it, its gap in r²SCAN is under 0.25 eV on the spectrum's finer mesh, which is too narrow for a finite field, and its response is left out.", "HSE06's highest filled and lowest empty levels at Γ may be a defect's.", "HSE06's shift is how much further apart it puts the six levels on each side of the gap, on average, than r²SCAN does.", "Tauc's line is fitted to the cells' mean r²SCAN spectrum of independent electrons, raised by HSE06's shift, where α is 100,000 to 400,000 cm⁻¹.", "The cells that have a spectrum have a mean density of 5.127 g/cm³."]}, "run_times": ["melt and quench on a learned NEP in LAMMPS, and an anneal on PET-MAD-S 1.6, 6 runs (97 to 103 atoms): 1,048 to 1,542 s each on 4 vCPUs (AMD EPYC).", "r²SCAN+rVV10 relaxation in our DFT code, 6 runs (97 to 103 atoms): 79 to 329 s each on 8 vCPUs (AMD EPYC, Intel Xeon).", "r²SCAN optical spectrum and HSE06 levels in our DFT code, 6 runs (97 to 103 atoms): 91 to 143 s each on 16 vCPUs (AMD EPYC, Intel Xeon)."]}